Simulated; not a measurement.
{"formula": "Cu2AgAu6", "space_group": "C2/m", "property": "Mössbauer parameters", "of": {"nucleus": "197Au"}, "method": {"name": "r²SCAN", "program": "dft", "known_error": "Those of linear gold(I) were 11 to 38% too small, and those of square-planar gold(III) up to 1.9 mm/s off, most of all where the measured one is near zero."}, "notes": ["Spin–orbit coupling is left out, which can move the gradients at and beside Au. In our tests it moved some heavy elements' by next to nothing, and Bi's in Bi₂Se₃ by over half."], "caution": "Some of these results are doubtful; see the notes after them.", "values": {"sites": {"Au1": {"isomer_shift_mm_per_s": null, "quadrupole_splitting_mm_per_s": 0.43, "Vzz_1e21_V_per_m2": 3.79, "asymmetry": 0.69, "Vzz_axis": "at 25° to its shortest bond (to Ag)"}, "Au2": {"isomer_shift_mm_per_s": null, "quadrupole_splitting_mm_per_s": 0.82, "Vzz_1e21_V_per_m2": 7.72, "asymmetry": 0.09, "Vzz_axis": "at 84° to its shortest bond (to Au)"}, "Au3": {"isomer_shift_mm_per_s": null, "quadrupole_splitting_mm_per_s": -0.31, "Vzz_1e21_V_per_m2": -2.91, "asymmetry": 0.27, "Vzz_axis": "along a"}}}, "structure": {"cell": {"a": 9.016, "b": 3.976, "c": 8.61, "beta": 108.18}, "sites": [["Cu", "4i", 0.328, 0, 0.7739], ["Ag", "2a", 0, 0, 0], ["Au", "4i", 0.002, 0, 0.3252], ["Au", "4i", 0.3323, 0, 0.1088], ["Au", "4i", 0.3309, 0, 0.4415]], "relaxed_in": "r²SCAN", "starting_structure": "a calculated one from the Alexandria database"}, "ground_state": {"method": "r²SCAN", "program": "dft", "energy_above_hull_meV_per_atom": 38, "magnetic_order": "none"}, "notes_on_the_results": {"notes": ["The parameters are for atoms at rest. Velocities are for the γ ray of 77.3 keV. The splitting has the sign of eQVzz, for the ground level's tabulated quadrupole moment Q of +547 mb (Stone, IAEA, INDC(NDS)-0833, 2021). A site's number counts its element's sites in the structure's order.", "At Au1 the isomer shift comes out as +0.26 mm/s.", "At Au1, a coarser mesh of k-points changes the quadrupole splitting by 0.03 mm/s.", "At Au2 the isomer shift comes out as +0.69 mm/s.", "At Au3 the isomer shift comes out as +0.09 mm/s.", "At Au3, a coarser mesh of k-points changes the quadrupole splitting by 0.02 mm/s.", "By Löwdin's projections in the DFT code, Au1's d orbitals hold 9.77 electrons, and dxy + dx²−y² − (dxz + dyz)/2 − dz² is −0.01, with z along the axis of Vzz; Au2's d orbitals hold 9.77 electrons, and dxy + dx²−y² − (dxz + dyz)/2 − dz² is −0.02, with z along the axis of Vzz; Au3's d orbitals hold 9.77 electrons, and dxy + dx²−y² − (dxz + dyz)/2 − dz² is 0.00, with z along the axis of Vzz. These counts move charge from anions to cations, so they compare only between sites with like neighbours, and to about 0.03 electron. A positive imbalance makes Vzz more positive, but uneven p orbitals, which aren't counted, often outweigh it.", "The isomer shift is against a source in Pt, from the density at the nucleus by a straight line that is fitted to the measured shifts of 12 sites. It misses those by nearly a fifth of their range, so the shift isn't given as a value."]}, "run_times": {"this_property": ["r²SCAN single point with electric field gradients (9 atoms, 2,880 k-points): 2.1 min on 16 vCPUs (Intel Xeon).", "r²SCAN single point with electric field gradients on a coarser k-mesh as a check (9 atoms, 1,296 k-points): 3.2 min on 4 vCPUs (Intel Xeon).", "r²SCAN single point (9 atoms, 576 k-points): 17 s on 16 vCPUs (AMD EPYC).", "Together these used 52 vCPU-minutes."]}}